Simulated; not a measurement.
{"formula": "Hf2C", "space_group": "Fd-3m", "property": "orbital make-up of the electronic states", "method": {"name": "r²SCAN, with Löwdin's projections of the states", "program": "our DFT code", "known_error": "In our tests on 61 crystals, our DFT code and VASP agreed within 0.05 eV on a centre and 1 point on a share nine times in ten, but another choice of orbitals often changes a share by 10 to 60% of itself, and typically moves a centre by 0.1 eV, or by 0.3 for an early metal's d and 0.7 for a metal's p."}, "notes": ["Our DFT code projects the states on free atoms' orbitals, made orthogonal by Löwdin's method, and our own script averages over energy, so counts and shares are approximate.", "A shell's centre is the mean energy of the middle 80% of its filled states, over all its element's atoms, and its marks are the means around their 10% and 90% points. Its count includes its share of the bonds, so a formally empty shell has one too.", "Energies are from the Fermi level, and states are counted down to −17 eV. A shell may have gaps between its marks, so its centre is a mean and needn't be a level. Weight in a distant band can pull a mark far out, and the centre too.", "Densities of states are of both spins, and are converged to about 5%, except beside narrow peaks and in dips. Those at the Fermi level are averaged over about 0.1 eV, so beside a steep edge they take in its tail.", "The rest of the states lies in shells that aren't named, such as most elements' outer s, or in no orbital, as between the atoms. Most metals' empty p shells aren't projected on, so their neighbours' counts and shares take in part of that weight.", "These states are calculated without spin–orbit coupling, which would split Hf 5d."], "values": {"filled_shells": {"Hf 5d": {"electrons_per_atom": 2.9, "centre_eV": -2.43, "lower_mark_eV": null, "upper_mark_eV": -0.5}, "C 2p": {"electrons_per_atom": 3.3, "centre_eV": -3.61, "lower_mark_eV": -5.3, "upper_mark_eV": -2.1}}, "states_at_the_fermi_level_per_eV_per_atom": 0.32, "mean_states_per_eV_per_atom_in_ranges_from_the_fermi_level": {"−1.5 to 0 eV": 0.65, "−0.3 to 0 eV": 0.52, "0 to 0.3 eV": 0.2, "0 to 1.5 eV": 0.55}, "shares_at_the_fermi_level_percent": {"Hf 5d": 77, "C 2p": 11, "the rest": 12}, "states_at_the_fermi_level_per_eV_per_atom_of_its_element": {"Hf 5d": 0.37, "C 2p": 0.11}}, "structure": {"origin_choice": 2, "cell": {"a": 9.244}, "sites": [["Hf", "32e", 0.2445, 0.2445, 0.2445], ["C", "16c", 0, 0, 0]], "relaxed_in": "r²SCAN", "starting_structure": "a calculated one from the Alexandria database"}, "ground_state": {"method": "r²SCAN", "program": "our DFT code", "energy_above_hull_meV_per_atom": 8, "magnetic_order": "none"}, "notes_on_the_results": {"notes": ["Part of Hf 5d lies far down, among the s bands, which pull its lower mark down to −7.4 eV, so that isn't given as a value.", "Within 1.5 eV of the Fermi level the density of states, per eV and atom and averaged over about 0.1 eV, is highest (0.99) at +1.30 eV. Within 1.5 eV of the Fermi level it is lowest (0.15) at +0.25 eV."]}, "run_times": {"this_property": ["Our DFT code, r²SCAN single point with density of states (12 atoms, 7×7×7 k-mesh, 12×12×12 k-mesh for the density of states): 12 s on 16 vCPUs (AMD EPYC)."]}}